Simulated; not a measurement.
{"series": "Hf0.5Zr0.5O2 with n S on anion sites, in a cell of 32 formula units, stress-free", "what_changes": "the number n", "about": "These values are gathered from the members' own records, and the series may have further members that aren't given here. A pair of members is compared in the methods that have both. The methods disagree on it if two put it in opposite orders, each by more than any stated margin, and it's otherwise too close to tell if one is within that margin. Signs are counted likewise. A percentage is null where the mean size is within the margin. Agreement between methods doesn't show that they're right.", "quantities": [{"quantity": "the monoclinic (P2₁/c) phase's energy over the polar phase's, in meV per formula unit", "methods_and_checks": ["DFT, from structures that the learned potential PET-MAD proposed. Each semilocal functional has its own relaxations, and any other method is a single point on those of r²SCAN+rVV10. The nearest checks against measurements follow, for r²SCAN+rVV10. The tetragonal phase's energy over the monoclinic's at 0 K, against the heats of that change in hot HfO2 and ZrO2: 28% too high on 2 values (mark 30%); the change is 98% off. This missed our marks. Whether the dopants with which one lab found a high remanent polarisation (Y, La, Sr, Ba, Nd, Sm and Er) favour polar over monoclinic HfO2, at 6.25%, more than those with a low one (Al, Ga, In, Mg, Co and Ni): 42 of 42 pairs go the right way. This met our marks. The order within either group wasn't tested. Which way HfO2's phases move with more Y, Sr, Ba, Mg or Ce, against experiment: 5 of 6 go the right way. This met our marks. The wrong one is Mg's."], "members": [{"member": "n = 0 (Hf16Zr16O64)", "r²SCAN+rVV10": -38.9, "r²SCAN": -55.7, "PBEsol": -56.4, "LDA": -44.2, "HSE06": -65.6}, {"member": "n = 1 (Hf16Zr16O63S)", "r²SCAN+rVV10": -42.3, "r²SCAN": -56.2, "PBEsol": -57.1, "LDA": -47.0, "HSE06": -64.5}, {"member": "n = 2 (Hf16Zr16O62S2)", "r²SCAN+rVV10": -47.3, "r²SCAN": -59.8, "PBEsol": -61.0, "LDA": -51.7, "HSE06": -68.7}, {"member": "n = 4 (Hf16Zr16O60S4)", "r²SCAN+rVV10": -58.5, "r²SCAN": -68.7, "PBEsol": -67.6, "LDA": -60.7, "HSE06": -78.1}], "agreement": {"margin": 2.0, "all methods": {"on_each_member's_sign": {"agree": 4, "disagree": 0}, "on_each_pair's_order": {"agree": 5, "disagree": 0, "too_close_to_tell": 1}}, "r²SCAN against r²SCAN+rVV10": {"on_each_member's_sign": {"agree": 4, "disagree": 0}, "on_each_pair's_order": {"agree": 5, "disagree": 0, "too_close_to_tell": 1}, "mean_difference": -13.4, "mean_absolute_difference_as_percent_of_the_mean_size": 28.6, "mean_absolute_difference_in_changes_between_members_as_percent_of_their_mean_size": 33.2}, "PBEsol against r²SCAN+rVV10": {"on_each_member's_sign": {"agree": 4, "disagree": 0}, "on_each_pair's_order": {"agree": 5, "disagree": 0, "too_close_to_tell": 1}, "mean_difference": -13.8, "mean_absolute_difference_as_percent_of_the_mean_size": 29.5, "mean_absolute_difference_in_changes_between_members_as_percent_of_their_mean_size": 41.2}, "LDA against r²SCAN+rVV10": {"on_each_member's_sign": {"agree": 4, "disagree": 0}, "on_each_pair's_order": {"agree": 6, "disagree": 0}, "mean_difference": -4.15, "mean_absolute_difference_as_percent_of_the_mean_size": 8.9, "mean_absolute_difference_in_changes_between_members_as_percent_of_their_mean_size": 15.0}, "HSE06 against r²SCAN+rVV10": {"on_each_member's_sign": {"agree": 4, "disagree": 0}, "on_each_pair's_order": {"agree": 5, "disagree": 0, "too_close_to_tell": 1}, "mean_difference": -22.5, "mean_absolute_difference_as_percent_of_the_mean_size": 48.1, "mean_absolute_difference_in_changes_between_members_as_percent_of_their_mean_size": 34.6}}}, {"quantity": "the tetragonal (P4₂/nmc) phase's energy over the polar phase's, in meV per formula unit", "methods_and_checks": ["DFT, from structures that the learned potential PET-MAD proposed. Each semilocal functional has its own relaxations, and any other method is a single point on those of r²SCAN+rVV10. The nearest checks against measurements follow, for r²SCAN+rVV10. The tetragonal phase's energy over the monoclinic's at 0 K, against the heats of that change in hot HfO2 and ZrO2: 28% too high on 2 values (mark 30%); the change is 98% off. This missed our marks. Whether the dopants with which one lab found a high remanent polarisation (Y, La, Sr, Ba, Nd, Sm and Er) favour polar over monoclinic HfO2, at 6.25%, more than those with a low one (Al, Ga, In, Mg, Co and Ni): 42 of 42 pairs go the right way. This met our marks. The order within either group wasn't tested. Which way HfO2's phases move with more Y, Sr, Ba, Mg or Ce, against experiment: 5 of 6 go the right way. This met our marks. The wrong one is Mg's."], "members": [{"member": "n = 0 (Hf16Zr16O64)", "r²SCAN+rVV10": 53.9, "r²SCAN": 56.4, "PBEsol": 50.5, "LDA": 39.2}, {"member": "n = 1 (Hf16Zr16O63S)", "note": "Its own record lists a doubt. Of the Hf and Zr that could have eight bonds in the tetragonal cell, fewer keep them in PBEsol (50%) than in r²SCAN+rVV10 (78%). So that cell has distorted there, and part of the difference between the functionals is one of structure. In r²SCAN, the tetragonal phase relaxed to a structure nearer to the polar phase.", "r²SCAN+rVV10": 59.1, "LDA": 54.5, "HSE06": 52.5}, {"member": "n = 2 (Hf16Zr16O62S2)", "note": "Its own record lists a doubt. The cell that is listed as tetragonal is so only on average. It has distorted with the cell's own period, and only 62% of the Hf and Zr that could have eight bonds keep them. An undistorted tetragonal phase would lie higher.", "r²SCAN+rVV10": 53.0, "r²SCAN": 46.3, "PBEsol": 47.6, "LDA": 46.9, "HSE06": 45.2}, {"member": "n = 4 (Hf16Zr16O60S4)", "note": "Its own record lists a doubt. The cell that is listed as tetragonal is so only on average. It has distorted with the cell's own period, and only 38% of the Hf and Zr that could have eight bonds keep them. An undistorted tetragonal phase would lie higher.", "r²SCAN+rVV10": 51.5, "r²SCAN": 43.1, "PBEsol": 48.4, "LDA": 49.6, "HSE06": 40.2}]}, {"quantity": "the polar phase's gap, in eV", "methods_and_checks": ["DFT, from structures that the learned potential PET-MAD proposed. Each semilocal functional has its own relaxations, and any other method is a single point on those of r²SCAN+rVV10. The gap counts a defect's level. The nearest checks against measurements follow. The HSE06 gap, against a film of Hf0.5Zr0.5O2: 6% too high on 1 value (mark 10%). This met our marks."], "members": [{"member": "n = 0 (Hf16Zr16O64)", "r²SCAN+rVV10": 4.58, "r²SCAN": 4.58, "PBEsol": 4.03, "LDA": 4.05, "HSE06": 5.72}, {"member": "n = 1 (Hf16Zr16O63S)", "r²SCAN+rVV10": 3.76, "r²SCAN": 3.76, "PBEsol": 3.27, "LDA": 3.23, "HSE06": 4.7}, {"member": "n = 2 (Hf16Zr16O62S2)", "r²SCAN+rVV10": 3.09, "r²SCAN": 3.09, "PBEsol": 2.63, "LDA": 2.57, "HSE06": 3.95}, {"member": "n = 4 (Hf16Zr16O60S4)", "r²SCAN+rVV10": 2.97, "r²SCAN": 2.96, "PBEsol": 2.5, "LDA": 2.42, "HSE06": 3.79}], "agreement": {"margin": 0.03, "all methods": {"on_each_member's_sign": {"agree": 4, "disagree": 0}, "on_each_pair's_order": {"agree": 6, "disagree": 0}}, "r²SCAN against r²SCAN+rVV10": {"on_each_member's_sign": {"agree": 4, "disagree": 0}, "on_each_pair's_order": {"agree": 6, "disagree": 0}, "mean_difference": -0.0025, "mean_absolute_difference_as_percent_of_the_mean_size": 0.1, "mean_absolute_difference_in_changes_between_members_as_percent_of_their_mean_size": 0.5}, "PBEsol against r²SCAN+rVV10": {"on_each_member's_sign": {"agree": 4, "disagree": 0}, "on_each_pair's_order": {"agree": 6, "disagree": 0}, "mean_difference": -0.492, "mean_absolute_difference_as_percent_of_the_mean_size": 13.7, "mean_absolute_difference_in_changes_between_members_as_percent_of_their_mean_size": 5.3}, "LDA against r²SCAN+rVV10": {"on_each_member's_sign": {"agree": 4, "disagree": 0}, "on_each_pair's_order": {"agree": 6, "disagree": 0}, "mean_difference": -0.533, "mean_absolute_difference_as_percent_of_the_mean_size": 14.8, "mean_absolute_difference_in_changes_between_members_as_percent_of_their_mean_size": 1.6}, "HSE06 against r²SCAN+rVV10": {"on_each_member's_sign": {"agree": 4, "disagree": 0}, "on_each_pair's_order": {"agree": 6, "disagree": 0}, "mean_difference": 0.94, "mean_absolute_difference_as_percent_of_the_mean_size": 26.1, "mean_absolute_difference_in_changes_between_members_as_percent_of_their_mean_size": 18.9}}}, {"quantity": "the barrier to uniform reversal by the tetragonal structure, in meV per formula unit", "methods_and_checks": ["DFT, from structures that the learned potential PET-MAD proposed. Each semilocal functional has its own relaxations, and any other method is a single point on those of r²SCAN+rVV10. A barrier is its top over the starting state, so it leaves out the larger climb from any lower structure on the way. Barriers have no measured values. The nearest checks against measurements follow, for r²SCAN+rVV10. The steepest slope of a uniform reversal's energy against its polarisation, on the route where it's least, against the coercive fields along c of (111) HfO2 films with Ce, Y or Zr: 7.7 times as large on 5 values (mark 50%). This missed our marks. Films switch by nuclei and moving walls."], "members": [{"member": "n = 0 (Hf16Zr16O64)", "r²SCAN+rVV10": 62.2, "r²SCAN": 61.1, "PBEsol": 59.2, "LDA": 56.9, "HSE06": 59.4}, {"member": "n = 1 (Hf16Zr16O63S)", "r²SCAN+rVV10": 73.1, "r²SCAN": 68.4, "PBEsol": 68.4, "LDA": 69.6, "HSE06": 66.9}, {"member": "n = 2 (Hf16Zr16O62S2)", "r²SCAN+rVV10": 90.8, "r²SCAN": 76.3, "PBEsol": 84.6, "LDA": 93.2, "HSE06": 71.3}, {"member": "n = 4 (Hf16Zr16O60S4)", "note": "No value, for a reason that its own record gives."}], "agreement": {"margin": 2.0, "all methods": {"on_each_member's_sign": {"agree": 3, "disagree": 0}, "on_each_pair's_order": {"agree": 3, "disagree": 0}}, "r²SCAN against r²SCAN+rVV10": {"on_each_member's_sign": {"agree": 3, "disagree": 0}, "on_each_pair's_order": {"agree": 3, "disagree": 0}, "mean_difference": -6.77, "mean_absolute_difference_as_percent_of_the_mean_size": 9.0, "mean_absolute_difference_in_changes_between_members_as_percent_of_their_mean_size": 46.9}, "PBEsol against r²SCAN+rVV10": {"on_each_member's_sign": {"agree": 3, "disagree": 0}, "on_each_pair's_order": {"agree": 3, "disagree": 0}, "mean_difference": -4.63, "mean_absolute_difference_as_percent_of_the_mean_size": 6.1, "mean_absolute_difference_in_changes_between_members_as_percent_of_their_mean_size": 11.2}, "LDA against r²SCAN+rVV10": {"on_each_member's_sign": {"agree": 3, "disagree": 0}, "on_each_pair's_order": {"agree": 3, "disagree": 0}, "mean_difference": -2.13, "mean_absolute_difference_as_percent_of_the_mean_size": 5.0, "mean_absolute_difference_in_changes_between_members_as_percent_of_their_mean_size": 26.9}, "HSE06 against r²SCAN+rVV10": {"on_each_member's_sign": {"agree": 3, "disagree": 0}, "on_each_pair's_order": {"agree": 3, "disagree": 0}, "mean_difference": -9.5, "mean_absolute_difference_as_percent_of_the_mean_size": 12.6, "mean_absolute_difference_in_changes_between_members_as_percent_of_their_mean_size": 58.4}}}, {"quantity": "the barrier to uniform reversal across the cation planes, in meV per formula unit", "methods_and_checks": ["DFT, from structures that the learned potential PET-MAD proposed. Each semilocal functional has its own relaxations, and any other method is a single point on those of r²SCAN+rVV10. A barrier is its top over the starting state, so it leaves out the larger climb from any lower structure on the way. Barriers have no measured values. The nearest checks against measurements follow, for r²SCAN+rVV10. The steepest slope of a uniform reversal's energy against its polarisation, on the route where it's least, against the coercive fields along c of (111) HfO2 films with Ce, Y or Zr: 7.7 times as large on 5 values (mark 50%). This missed our marks. Films switch by nuclei and moving walls."], "members": [{"member": "n = 0 (Hf16Zr16O64)", "r²SCAN+rVV10": 148.2, "r²SCAN": 161.8, "PBEsol": 152.4, "LDA": 148.3, "HSE06": 181.5}, {"member": "n = 1 (Hf16Zr16O63S)", "r²SCAN+rVV10": 131.6, "r²SCAN": 143.5, "PBEsol": 135.3, "LDA": 132.6, "HSE06": 160.7}, {"member": "n = 2 (Hf16Zr16O62S2)", "r²SCAN+rVV10": 103.5, "r²SCAN": 112.5, "PBEsol": 107.1, "LDA": 105.7, "HSE06": 127.0}, {"member": "n = 4 (Hf16Zr16O60S4)", "r²SCAN+rVV10": 67.3, "r²SCAN": 73.2, "PBEsol": 70.5, "LDA": 69.8, "HSE06": 83.1}], "agreement": {"margin": 2.0, "all methods": {"on_each_member's_sign": {"agree": 4, "disagree": 0}, "on_each_pair's_order": {"agree": 6, "disagree": 0}}, "r²SCAN against r²SCAN+rVV10": {"on_each_member's_sign": {"agree": 4, "disagree": 0}, "on_each_pair's_order": {"agree": 6, "disagree": 0}, "mean_difference": 10.1, "mean_absolute_difference_as_percent_of_the_mean_size": 9.0, "mean_absolute_difference_in_changes_between_members_as_percent_of_their_mean_size": 9.6}, "PBEsol against r²SCAN+rVV10": {"on_each_member's_sign": {"agree": 4, "disagree": 0}, "on_each_pair's_order": {"agree": 6, "disagree": 0}, "mean_difference": 3.68, "mean_absolute_difference_as_percent_of_the_mean_size": 3.3, "mean_absolute_difference_in_changes_between_members_as_percent_of_their_mean_size": 1.1}, "LDA against r²SCAN+rVV10": {"on_each_member's_sign": {"agree": 4, "disagree": 0}, "on_each_pair's_order": {"agree": 6, "disagree": 0}, "mean_difference": 1.45, "mean_absolute_difference_as_percent_of_the_mean_size": 1.3, "mean_absolute_difference_in_changes_between_members_as_percent_of_their_mean_size": 3.1}, "HSE06 against r²SCAN+rVV10": {"on_each_member's_sign": {"agree": 4, "disagree": 0}, "on_each_pair's_order": {"agree": 6, "disagree": 0}, "mean_difference": 25.4, "mean_absolute_difference_as_percent_of_the_mean_size": 22.6, "mean_absolute_difference_in_changes_between_members_as_percent_of_their_mean_size": 21.5}}}, {"quantity": "the barrier on the lowest free path found, in meV per formula unit", "methods_and_checks": ["DFT, from structures that the learned potential PET-MAD proposed. Each semilocal functional has its own relaxations, and any other method is a single point on those of r²SCAN+rVV10. A barrier is its top over the starting state, so it leaves out the larger climb from any lower structure on the way. On a free path the rows of atoms needn't reverse in step, so its barrier depends on the cell's size. The main method is r²SCAN+rVV10. The other methods have only the saddle that is highest in the main one. Barriers have no measured values. The nearest checks against measurements follow, for r²SCAN+rVV10. The steepest slope of a uniform reversal's energy against its polarisation, on the route where it's least, against the coercive fields along c of (111) HfO2 films with Ce, Y or Zr: 7.7 times as large on 5 values (mark 50%). This missed our marks. Films switch by nuclei and moving walls."], "members": [{"member": "n = 0 (Hf16Zr16O64)", "r²SCAN+rVV10": 56.8, "r²SCAN": 61.4, "PBEsol": 56.3, "LDA": 55.9}, {"member": "n = 1 (Hf16Zr16O63S)", "r²SCAN+rVV10": 44.9, "r²SCAN": 46.0, "PBEsol": 41.8, "LDA": 44.5, "HSE06": 49.4}, {"member": "n = 2 (Hf16Zr16O62S2)", "r²SCAN+rVV10": 38.0, "r²SCAN": 37.6, "PBEsol": 33.5, "LDA": 36.8, "HSE06": 40.0}, {"member": "n = 4 (Hf16Zr16O60S4)", "note": "Its own record lists a doubt. In PET-MAD the free path passes through a structure 26 meV per formula unit below both polar states. The barrier that is given counts from the start, and the climb out of that structure is larger.", "r²SCAN+rVV10": 19.5, "r²SCAN": 20.7, "PBEsol": 19.1, "LDA": 19.7, "HSE06": 22.6}]}, {"quantity": "the polarisation that reverses by the tetragonal structure, in μC/cm²", "methods_and_checks": ["DFT, from structures that the learned potential PET-MAD proposed. Each semilocal functional has its own relaxations, and any other method is a single point on those of r²SCAN+rVV10. The nearest checks against measurements follow, for r²SCAN+rVV10. The polarisation by the tetragonal route, against spontaneous ones inferred from Y-doped HfO2 films: 12% off on 3 values (mark 20%). This met our marks. That polarisation, against √3 times the remanent one of (111) HfO2 films with Ce, Y or Zr: 2.1 times as large on 5 values (mark 20%); the changes are 46% off; 2 of 2 go the right way. This missed our marks. A remanent value counts only the part of a film that is polar and switches."], "members": [{"member": "n = 0 (Hf16Zr16O64)", "r²SCAN+rVV10": 53.8, "r²SCAN": 52.0, "PBEsol": 54.5, "LDA": 56.7}, {"member": "n = 1 (Hf16Zr16O63S)", "r²SCAN+rVV10": 55.9, "r²SCAN": 53.9, "PBEsol": 56.5, "LDA": 58.8}, {"member": "n = 2 (Hf16Zr16O62S2)", "r²SCAN+rVV10": 60.0, "r²SCAN": 57.9, "PBEsol": 60.3, "LDA": 62.4}, {"member": "n = 4 (Hf16Zr16O60S4)", "r²SCAN+rVV10": 65.8, "r²SCAN": 63.5, "PBEsol": 65.7}]}, {"quantity": "the polarisation that reverses across the cation planes, in μC/cm²", "methods_and_checks": ["DFT, from structures that the learned potential PET-MAD proposed. Each semilocal functional has its own relaxations, and any other method is a single point on those of r²SCAN+rVV10. The nearest checks against measurements follow, for r²SCAN+rVV10. The polarisation by the tetragonal route, against spontaneous ones inferred from Y-doped HfO2 films: 12% off on 3 values (mark 20%). This met our marks. That polarisation, against √3 times the remanent one of (111) HfO2 films with Ce, Y or Zr: 2.1 times as large on 5 values (mark 20%); the changes are 46% off; 2 of 2 go the right way. This missed our marks. A remanent value counts only the part of a film that is polar and switches."], "members": [{"member": "n = 0 (Hf16Zr16O64)", "r²SCAN+rVV10": 67.3, "r²SCAN": 68.5, "PBEsol": 67.0, "LDA": 66.7}, {"member": "n = 1 (Hf16Zr16O63S)", "r²SCAN+rVV10": 64.2, "r²SCAN": 65.7, "PBEsol": 64.0, "LDA": 63.7}, {"member": "n = 2 (Hf16Zr16O62S2)", "r²SCAN+rVV10": 59.5, "r²SCAN": 61.0, "PBEsol": 59.5, "LDA": 59.3}, {"member": "n = 4 (Hf16Zr16O60S4)", "r²SCAN+rVV10": 53.3, "r²SCAN": 54.8, "PBEsol": 53.6, "LDA": 53.4}], "agreement": {"margin": 0.3, "all methods": {"on_each_member's_sign": {"agree": 4, "disagree": 0}, "on_each_pair's_order": {"agree": 6, "disagree": 0}}, "r²SCAN against r²SCAN+rVV10": {"on_each_member's_sign": {"agree": 4, "disagree": 0}, "on_each_pair's_order": {"agree": 6, "disagree": 0}, "mean_difference": 1.43, "mean_absolute_difference_as_percent_of_the_mean_size": 2.3, "mean_absolute_difference_in_changes_between_members_as_percent_of_their_mean_size": 1.9}, "PBEsol against r²SCAN+rVV10": {"on_each_member's_sign": {"agree": 4, "disagree": 0}, "on_each_pair's_order": {"agree": 6, "disagree": 0}, "mean_difference": -0.05, "mean_absolute_difference_as_percent_of_the_mean_size": 0.3, "mean_absolute_difference_in_changes_between_members_as_percent_of_their_mean_size": 4.3}, "LDA against r²SCAN+rVV10": {"on_each_member's_sign": {"agree": 4, "disagree": 0}, "on_each_pair's_order": {"agree": 6, "disagree": 0}, "mean_difference": -0.3, "mean_absolute_difference_as_percent_of_the_mean_size": 0.6, "mean_absolute_difference_in_changes_between_members_as_percent_of_their_mean_size": 5.1}}}]}